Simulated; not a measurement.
{"formula": "Sn4SbTeSe2", "space_group": "P2/m", "property": "Mössbauer parameters", "of": {"nucleus": "121Sb"}, "method": {"name": "r²SCAN+rVV10", "program": "dft", "known_error": "In our tests its isomer shifts missed 16 measured ones by 0.5 mm/s on average, and its quadrupole couplings missed 83 measured ones of various elements, three of them Sb's, by 10% in the median."}, "notes": ["The parameters are for atoms at rest. Velocities are for the γ ray of 37.13 keV. The coupling is eQVzz, for the ground level's tabulated quadrupole moment Q of −543 mb (Stone, IAEA, INDC(NDS)-0833, 2021).", "The isomer shift is against InSb, from the density at the nucleus by a straight line that is fitted to the measured shifts of 16 sites. In our tests that line put InSb itself at +0.47 mm/s, and not at zero. How well it ranks similar crystals hasn't been tested.", "Spin–orbit coupling is left out, which can move the gradients at and beside Sn, Sb and Te. In our tests it moved some heavy elements' by next to nothing, and Bi's in Bi₂Se₃ by over half."], "caution": "Some of these results are doubtful; see the notes after them.", "values": {"sites": {"Sb": {"isomer_shift_mm_per_s": -0.32, "quadrupole_coupling_mm_per_s": -1.54, "Vzz_1e21_V_per_m2": 3.52, "asymmetry": 0.03, "Vzz_axis": "at 48° to its shortest bond (to Sn)"}}}, "structure": {"cell": {"a": 7.404, "b": 4.307, "c": 7.491, "beta": 109.57}, "sites": [["Sn", "2m", 0.2626, 0, 0.7595], ["Sn", "2n", 0.2561, 0.5, 0.2458], ["Sb", "1a", 0, 0, 0], ["Te", "1f", 0, 0.5, 0.5], ["Se", "1e", 0.5, 0.5, 0], ["Se", "1g", 0.5, 0, 0.5]], "relaxed_in": "r²SCAN+rVV10", "starting_structure": "a calculated one from the Alexandria database"}, "ground_state": {"method": "r²SCAN+rVV10", "program": "dft", "energy_above_hull_meV_per_atom": 62, "magnetic_order": "none"}, "notes_on_the_results": {"notes": ["At Sb, a coarser mesh of k-points changes the quadrupole coupling by 0.24 mm/s.", "By Löwdin's projections, Sb's valence shell holds 1.61 s and 3.51 p electrons, of which the p orbital along the axis of Vzz holds 1.15 electrons, and the two across it 1.18 each on average. These counts move charge from anions to cations, so they compare only between sites with like neighbours, and to about 0.03 electron. In our tests an imbalance of under 0.2 electron followed the gradient poorly. In a few test crystals an s electron was worth about −19 mm/s of shift, and a p electron +1."]}, "run_times": {"this_property": ["r²SCAN+rVV10 single point with electric field gradients, 2 runs (8 atoms): 23 s (864 k-points) and 38 s (1,760 k-points) on 16 vCPUs (AMD EPYC).", "r²SCAN+rVV10 single point (8 atoms, 384 k-points): 19 s on 16 vCPUs (AMD EPYC).", "Together these used 21 vCPU-minutes."]}}